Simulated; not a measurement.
{"formula": "Ra4AcIr3O12", "space_group": "C2/m", "property": "band gap", "method": {"name": "HSE06, without phonons or spin–orbit coupling", "program": "The DFT code (and the DFT code for the ground state's spin–orbit coupling)", "known_error": "In our one test on a magnet of a 4d or 5d metal HSE06's gap was about 2 eV wider than the measured one, and in 44 magnetic insulators of 3d metals it missed by 0.7 eV on average."}, "notes": ["HSE06's band edges were sought on its k-mesh, at points where the ground state's bands lie at or near their edges, and where its own levels pointed to a narrower gap. So a place that symmetry doesn't fix is usually taken from those bands, and is only rough.", "HSE06 with spin–orbit coupling isn't set up here for magnets.", "Spin–orbit coupling, which is left out, may change this gap.", "An atomic sphere holds only a third to three quarters of a 4d or 5d ion's spin.", "Coordinates of k are in the reciprocal axes of the conventional cell.", "The remaining notes are on the crystal's structure and ground state.", "Nearly all the compounds of Ra from which the hull is built are copies of like elements' compounds, so a missing competing phase is likelier than usual.", "The ground state's two gaps alone don't show whether spin–orbit coupling has inverted the bands.", "The magnetic orders were compared without spin–orbit coupling, which is strong on Ir, and can change which is lowest.", "r²SCAN can choose the wrong magnetic order, or give one to a crystal that really has none."], "caution": "Some of these results are doubtful; see the notes after them.", "structure": {"cell": {"a": 10.406, "b": 6.101, "c": 10.823, "beta": 109.09}, "sites": [["Ra", "4i", 0.1303, 0, 0.3918], ["Ra", "4i", 0.2778, 0, 0.8347], ["Ac", "2a", 0, 0, 0], ["Ir", "2d", 0, 0.5, 0.5], ["Ir", "4i", 0.4205, 0, 0.2529], ["O", "4i", 0.2335, 0, 0.1442], ["O", "4i", 0.3857, 0, 0.6201], ["O", "8j", 0.038, 0.2693, 0.853], ["O", "8j", 0.1126, 0.2649, 0.622]], "relaxed_in": "r²SCAN", "starting_structure": "a guess, made by putting other elements into another crystal's structure, with its cell estimated from like compounds, by learned potentials and a fit to DFT's volumes"}, "values": {"band_gap_eV": 1.32, "gap_type": "indirect, but nearly direct", "valence_top_at": "near k = (0, 0.44, 0)", "conduction_bottom_at": "near k = (0, 0.36, 0.47)", "least_direct_gap_eV": 1.34, "least_direct_gap_at": "near k = (0, 0.36, 0.47)", "band_gap_with_spin_orbit_eV": null, "sizes_of_the_largest_moments_within_atomic_spheres_μB": {"Ir": 0.62, "O": 0.13}}, "ground_state": {"method": "r²SCAN", "program": "The DFT code, and the DFT code for spin–orbit coupling, in r²SCAN's locally collinear form", "energy_above_hull_meV_per_atom": 0, "band_gap_eV": 0.14, "band_gap_with_spin_orbit_eV": 0.22, "magnetic_order": "antiferromagnetic"}, "notes_on_the_results": {"notes": ["HSE06 can hold up moments and open a false gap in a compound of a 4d or 5d metal that is really a metal, as many ruthenates and molybdates are.", "The remaining notes are on the crystal's structure and ground state.", "The two runs' gaps are 0.22 eV with the coupling and 0.16 eV without it. The gap with the coupling is given as it stands, so its difference from the ground state's own gap includes the change of PAW data. The spins' common axis was held where it started, and another may be lower in energy.", "With spin–orbit coupling, Ir's spin density can point many ways within each atom, and r²SCAN has no unique form for that. The run with it takes the locally collinear form, which follows the spin's direction at each point. The gap and Ir's spin can depend strongly on that choice, and on the code. The projected form, which is the DFT code's default and takes only the spin along one axis, tends to give narrower gaps, and the multicollinear form wider ones. None is known to be the most accurate."]}, "run_times": {"this_property": ["HSE06 single point with band energies, 2 runs (20 atoms, 18 k-points, spin-polarised): 2.2 min (bands at 9 k-points) and 2.3 min (bands at 14 k-points) on 32 vCPUs (Intel Xeon)."]}}